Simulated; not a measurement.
{"formula": "Ca2Cr2N3", "space_group": "C2/m", "property": "relaxed structure and formation energy", "method": {"name": "r²SCAN", "program": "dft", "known_error": "On magnetic metals in our tests, it missed measured formation enthalpies by 0.08 eV per atom and volumes by 2% on average. Its competing phases and elements may have used any of our builds. Put on one zero, their energies agreed within 0.13 meV per atom in nine of ten, but about one magnetic run in fifty ended in another state."}, "notes": ["A learned potential took the relaxation's first steps, and DFT finished it. No distortion of lower symmetry was looked for, except any that an order of spins or orbitals brings, so the crystal may be unstable against one.", "The hull is built from a list of measured and predicted phases of these elements, in the same method. Most of those were relaxed by a learned potential and then loosely by DFT, which in a few left the potential's cell as it was.", "In our tests the cohesive energies of 22 transition metals missed by 0.4 eV per atom on average, and a compound carries its elements' errors in proportion.", "The states at the Fermi level are averaged over about 0.1 eV.", "A label such as N1 counts that element's sites, in the structure's order.", "The formation energy is relative to fcc Ca, antiferromagnetic bcc Cr and N₂ molecules.", "Our list of phases has no other structure of this formula, so none was compared.", "r²SCAN can give a metal moments that are too large, or that the real one lacks, and can choose the wrong order.", "r²SCAN puts the magnetic metals Cr, Fe and Co too low in energy beside many of their compounds, so this crystal's energy above the hull may be too high."], "caution": "Some of these results are doubtful; see the notes after them.", "structure": {"cell": {"a": 10.662, "b": 3.272, "c": 5.502, "beta": 104.74}, "sites": [["Ca", "4i", 0.3847, 0, 0.6683], ["Cr", "4i", 0.1515, 0, 0.8939], ["N", "2a", 0, 0, 0], ["N", "4i", 0.278, 0, 0.2308]], "relaxed_in": "r²SCAN", "before_relaxation": {"source": "a calculated one from the Alexandria database", "space_group": "C2/m", "cell": {"a": 10.281, "b": 3.25, "c": 5.586, "beta": 104.89}, "sites": [["Ca", "4i", 0.3941, 0, 0.6739], ["Cr", "4i", 0.1579, 0, 0.9015], ["N", "2a", 0, 0, 0], ["N", "4i", 0.2878, 0, 0.232]]}}, "values": {"formation_energy_eV_per_atom": -0.888, "energy_above_hull_meV_per_atom": 102, "cohesive_energy_eV_per_atom": 4.53, "band_gap_eV": 0.0, "states_at_fermi_level_per_eV_per_atom": 0.13, "unenhanced_sommerfeld_coefficient_mJ_per_K2_per_mol_of_atoms": 0.3, "density_g_per_cm3": 4.05, "volume_Å3_per_atom": 13.26, "magnetic_order": "antiferromagnetic", "kind_of_order_is_decided_in_this_method": true, "net_moment_μB_per_formula_unit": 0.0, "dimensions_of_bonding": 3, "is_polar": false, "nearest_neighbours_Å": {"Cr–N": 1.85, "Ca–N": 2.39}, "neighbours": {"Ca": "5 N (1 at 2.39, 2 at 2.53 and 2 at 2.55 Å)", "Cr": "4 N (1 at 1.85, 2 at 1.99 and 1 at 2.00 Å) and 2 Cr at 2.68 Å [CrN₄, with angles of 95, 98, 110 and 123°]", "N1": "2 Cr at 1.85 Å (180° apart) and 4 Ca at 2.53 Å", "N2": "3 Cr (2 at 1.99 and 1 at 2.00 Å) and 3 Ca (1 at 2.39 and 2 at 2.55 Å)"}, "shortest_distances_of_other_pairs_Å": {"Ca–Cr": 3.02, "Ca–Ca": 3.27}, "lowest_mixture_of_other_formulas": [{"formula": "Ca2CrN3", "space_group": "P-1", "share_of_atoms": 0.857, "formation_energy_eV_per_atom": -1.155}, {"formula": "Cr", "share_of_atoms": 0.143}], "energy_above_that_mixture_meV_per_atom": 102}, "notes_on_the_results": {"notes": ["Through its 5 N, Ca shares edges with 5 Ca and 3 Cr, and corners with 2 Ca (Ca–N–Ca 180°) and 7 Cr. Through its 4 N, Cr shares edges with 3 Ca and 2 Cr, and corners with 7 Ca and 3 Cr (Cr–N–Cr 110 to 180°).", "It has no gap, as the valence and conduction bands overlap, by at least 0.64 eV.", "Without a U, r²SCAN may turn an insulating nitride with moments into a metal: in our tests HSE06 opened a gap of over 0.3 eV in 12 of 40 such metals."]}, "run_times": {"relaxation_and_ground_state": ["The learned potential PET-OMat, first guess at the structure, which DFT may not use (7 atoms): 8 s on 4 vCPUs (AMD EPYC).", "r²SCAN single point, 3 runs (7 atoms): from 8 s (560 k-points, light settings) to 15 s (108 k-points, spin-polarised) on 4 vCPUs (AMD EPYC), summing to 34 s.", "r²SCAN single point, 36 runs (spin-polarised): from 6 s (7 atoms, 560 k-points, light settings) to 23 s (14 atoms, 525 k-points) on 16 vCPUs, summing to 6.6 min.", "r²SCAN relaxation, 7 runs (spin-polarised): from 13 s (14 atoms, 210 k-points, 2 steps) to 31 s (7 atoms, 432 k-points, 13 steps) on 16 vCPUs (AMD EPYC), summing to 2.4 min.", "r²SCAN single point with band energies, 3 runs (14 atoms, 525 k-points, spin-polarised): from 12 s (bands at 15 k-points) to 25 s (bands at 314 k-points) on 16 vCPUs (AMD EPYC), summing to 55 s.", "Together these used 2.7 vCPU-hours."]}}